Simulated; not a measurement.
{"material": "Fm-3m ThSe(100) on P4/mbm Ta₃B₂(110)", "family": "joints between two conductors", "design": {"substrate": "Ta3B2", "film": "ThSe", "fit": 1}, "method": "One abrupt interface between two stoichiometric slabs in vacuum, at 0 K, with the film strained to the substrate. Indices are on the axes of each space group's standard setting. Each crystal was relaxed beforehand in r²SCAN+rVV10 in VASP. The learned potential PET-MAD ranked its faces and endings, and with D3 chose the arrangement, and but for magnetic metals and some other magnets set the film's thinning and inner displacements and each slab's far face, which DFT holds as they are. r²SCAN+rVV10 in our DFT code (PAW, 480 eV, dipole correction) relaxed up to 6 Å on each side of the interface, and the same atoms of each slab alone, for up to three pairs of endings. The values are those of the pair with the highest work of separation less the cost of its two cuts, which is the potential's less what the bare slabs gain in DFT.", "check_against_measurements": {"summary": "The works were compared with published values for 30 pairs. The 6 pairs of solid elements, whose values rest on estimated surface energies, were 0.27 J/m² off (root mean square), but the 24 of a metal on a carbide, nitride or boride, mostly measured as liquid drops and then raised by 28% (the median by which the solid metals' calculated surface energies exceed their liquids' measured surface tensions), were 1.3 J/m² too high on average, and their differences hardly beat predicting none (1.15 against 1.26 J/m²). The work functions of 41 faces, nearly all of elements, were 0.31 eV off, and 0.11 eV too low on average. Works between other compounds, and the distance, are unchecked. About a fifth of the library was added after this comparison: most of its magnets, ordered alloys and semimetals, every crystal of over 24 atoms, and those with Pr, Nd or a noble gas.", "properties": {"work of separation": {"bar": "missed, with an error in a change of 1.18 J/m², against a bar of 0.45 and 1.44 for predicting no change", "least_change_taken_as_resolved": "1.45 J/m²"}, "contact potential": {"bar": "missed, with an error in a change of 0.41 eV, against a bar of 0.30 and 0.82 for predicting no change", "least_change_taken_as_resolved": "0.45 eV"}}}, "warnings": ["Nothing tests how far the two crystals would react in time, or whether this interface could be grown. Other faces, endings or oxygen contents can give very different values."], "substrate": {"formula": "Ta3B2", "space_group": "P4/mbm", "lattice_lengths_A": [6.169, 6.169, 3.28], "face": "(110)", "cells_in_the_ending": 1, "outer_planes_before_relaxing": "B, Ta₂B₂ at 0.9 Å, B at 1.9 Å, Ta at 2.5 Å", "on_the_relaxed_bare_face": "each element's outermost atom lies at a depth of 0.0 Å for B and 0.7 Å for Ta", "bare_work_function_eV": 5.0}, "film": {"formula": "ThSe", "space_group": "Fm-3m", "lattice_lengths_A": [5.926, 5.926, 5.926], "face": "(100)", "cells_in_the_ending": 1, "outer_planes_before_relaxing": "ThSe, ThSe at 3.0 Å", "on_the_relaxed_bare_face": "each element's outermost atom lies at a depth of 0.0 Å for Se and 0.5 Å for Th", "note": "The lattice lengths are the unstrained crystal's, and the bare levels the strained film's.", "bare_work_function_eV": 2.61}, "fit": "6 cells of ThSe(100) on 4 of Ta₃B₂(110), with [011] along [1-10], in 114.5 Å² and 168 atoms; the film is strained by +4.4% and +4.1% in the plane and −1.4% along its normal", "values": {"work_of_separation_J_per_m2": 3.09, "shortest_distance_across_A": 2.43, "contact_potential_eV": -2.39}, "standard_errors": {}, "definitions": {"work_of_separation_J_per_m2": "The energy to part the interface into two relaxed slabs, with the film still strained.", "shortest_distance_across_A": "The shortest distance between an atom of the substrate and one of the film.", "contact_potential_eV": "The film's work function less the substrate's, on the bare faces that join."}, "search": ["the learned potential PET-MAD, with D3's dispersion, relaxed 30 placings of 3 pairs of endings, and has a work of separation of 3.13 J/m² for this one", "Ta₃B₂ ends, before relaxing and in one cell of its face, in B, Ta₂B₂ at 0.9 Å, B at 1.9 Å, Ta at 2.5 Å", "ThSe ends, before relaxing and in one cell of its face, in ThSe, ThSe at 3.0 Å"], "other_endings": ["in the same DFT with Ta₃B₂ ending in Ta, Ta at 0.6 Å, B at 1.2 Å, Ta₂B₂ at 2.2 Å (the cut goes through a plane of Ta₂, and leaves it partly filled, with Ta), which ranks 0.48 J/m² behind: contact potential −1.25 eV and work of separation 2.76 J/m², with a bare work function of 3.86 eV for Ta₃B₂ and Th–B nearest across (its joined cell's furthest atom, of Th, moved 1.51 Å; less sure, for a rearranged joined cell)", "in the same DFT with Ta₃B₂ ending in Ta, Ta₂ at 0.6 Å, Ta at 1.3 Å, B at 1.9 Å, which ranks 0.61 J/m² behind: contact potential −2.32 eV and work of separation 2.49 J/m², with a bare work function of 4.93 eV for Ta₃B₂ and Th–Ta nearest across (its joined cell's furthest atom, of Th, moved 0.50 Å)"], "bonding": "shortest distance across 2.43 Å (Th–B, the film's atom first); contacts within 1.17 times their covalent radii and 0.7 Å of both atoms' shortest: Th–B 13.1 per nm² at 2.43–2.90 Å, Se–Ta 3.5 per nm² at 2.97–2.98 Å", "structure": {"cell_A": [[0.0, 8.724, 0.0], [-13.121, 0.0, 0.0], [0.0, 0.0, 38.4]], "symbols": "Ta Ta Ta Ta B Ta Ta B B B Ta Ta Ta Ta B Ta Ta B B B Ta Ta Ta Ta B Ta Ta B B B Ta Ta Ta Ta B Ta Ta B B B Ta Ta Ta Ta B Ta Ta B B B Ta Ta Ta Ta B Ta Ta B B B Ta Ta Ta Ta B Ta Ta B B B Ta Ta Ta Ta B Ta Ta B B B Ta Ta Ta Ta B Ta Ta B B B Ta Ta Ta Ta B Ta Ta B B B Ta Ta Ta Ta B Ta Ta B B B Ta Ta Ta Ta B Ta Ta B B B Th Se Th Se Th Se Th Se Th Se Th Se Th Se Th Se Th Se Th Se Th Se Th Se Th Se Th Se Th Se Th Se Th Se Th Se Th Se Th Se Th Se Th Se Th Se Th Se", "substrate_atoms": 120, "positions_from_the_learned_potential_A": [[-8.2, 2.19, 7.54], [-9.84, 4.37, 7.91], [-9.84, 8.72, 7.91], [-8.2, 6.54, 8.73], [-9.84, 2.18, 9.24], [-8.2, 3.73, 10.18], [-8.2, 0.63, 10.18], [-9.84, 5.58, 10.16], [-9.84, 7.5, 10.16], [-9.84, 2.18, 11.13], [-8.2, 6.54, 11.75], [-9.84, 8.72, 12.35], [-9.84, 4.36, 12.36], [-8.2, 2.18, 12.99], [-9.84, 6.54, 13.59], [-8.2, 8.09, 14.53], [-8.2, 4.99, 14.53], [-9.85, 1.23, 14.53], [-9.85, 3.13, 14.53], [-9.84, 6.54, 15.47], [-8.2, 2.18, 16.07], [-9.86, 4.36, 16.72], [-9.86, 0.0, 16.72], [-8.18, 6.54, 17.31], [-9.84, 2.18, 17.84], [-8.18, 3.73, 18.87], [-8.18, 0.63, 18.87], [-9.79, 5.64, 18.73], [-9.78, 7.45, 18.73], [-9.78, 2.18, 19.5], [-4.92, 2.19, 7.54], [-6.56, 4.37, 7.91], [-6.56, 8.72, 7.91], [-4.92, 6.54, 8.73], [-6.56, 2.18, 9.24], [-4.92, 3.73, 10.18], [-4.92, 0.63, 10.18], [-6.56, 5.58, 10.16], [-6.56, 7.5, 10.16], [-6.56, 2.18, 11.13], [-4.92, 6.54, 11.75], [-6.56, 8.72, 12.35], [-6.56, 4.36, 12.36], [-4.92, 2.18, 12.99], [-6.56, 6.54, 13.59], [-4.92, 8.09, 14.53], [-4.92, 4.99, 14.53], [-6.56, 1.23, 14.52], [-6.56, 3.13, 14.52], [-6.56, 6.54, 15.46], [-4.92, 2.18, 16.07], [-6.56, 4.36, 16.7], [-6.56, 0.0, 16.7], [-4.94, 6.54, 17.31], [-6.56, 2.18, 17.87], [-4.94, 3.73, 18.87], [-4.94, 0.63, 18.87], [-6.56, 5.66, 18.86], [-6.56, 7.43, 18.86], [-6.56, 2.18, 19.63], [-1.64, 2.19, 7.54], [-3.28, 4.37, 7.91], [-3.28, 8.72, 7.91], [-1.64, 6.54, 8.73], [-3.28, 2.18, 9.24], [-1.64, 3.73, 10.18], [-1.64, 0.63, 10.18], [-3.28, 5.58, 10.16], [-3.28, 7.5, 10.16], [-3.28, 2.18, 11.13], [-1.64, 6.54, 11.75], [-3.28, 8.72, 12.35], [-3.28, 4.36, 12.36], [-1.64, 2.18, 12.99], [-3.28, 6.54, 13.59], [-1.64, 8.09, 14.54], [-1.63, 5.0, 14.54], [-3.27, 1.23, 14.53], [-3.27, 3.13, 14.53], [-3.28, 6.54, 15.47], [-1.63, 2.18, 16.09], [-3.26, 4.36, 16.73], [-3.26, 0.0, 16.72], [-1.63, 6.54, 17.4], [-3.28, 2.18, 17.84], [-1.67, 3.75, 19.06], [-1.67, 0.62, 19.06], [-3.33, 5.64, 18.73], [-3.33, 7.45, 18.73], [-3.34, 2.18, 19.51], [-11.48, 2.19, 7.54], [-0.0, 4.37, 7.91], [-0.0, 8.72, 7.91], [-11.48, 6.54, 8.73], [-0.0, 2.18, 9.24], [-11.48, 3.73, 10.18], [-11.48, 0.63, 10.18], [-0.0, 5.58, 10.16], [-0.0, 7.5, 10.16], [-0.0, 2.18, 11.13], [-11.48, 6.54, 11.75], [-13.12, 8.72, 12.35], [-0.0, 4.36, 12.36], [-11.48, 2.18, 12.99], [0.0, 6.54, 13.59], [-11.49, 8.09, 14.54], [-11.48, 5.0, 14.54], [-13.12, 1.23, 14.53], [-13.12, 3.13, 14.53], [-13.12, 6.54, 15.49], [-11.49, 2.18, 16.08], [-13.12, 4.35, 16.75], [-13.12, 0.01, 16.75], [-11.49, 6.54, 17.4], [-13.12, 2.18, 17.87], [-11.44, 3.75, 19.06], [-11.45, 0.62, 19.06], [-0.0, 5.58, 18.76], [-13.12, 7.52, 18.76], [-13.12, 2.18, 19.54], [-6.15, 3.44, 30.42], [-8.34, 1.29, 30.86], [-8.5, 1.82, 27.83], [-6.32, 4.02, 27.68], [-6.58, 4.39, 24.9], [-8.75, 2.16, 24.8], [-8.59, 2.17, 21.71], [-6.58, 4.48, 22.08], [-1.77, 3.44, 30.42], [-3.97, 1.29, 30.86], [-4.13, 1.82, 27.83], [-1.95, 4.02, 27.68], [-2.15, 4.32, 24.82], [-4.36, 2.16, 24.8], [-4.56, 2.18, 21.7], [-2.14, 4.45, 21.83], [-10.52, 3.44, 30.42], [-12.71, 1.29, 30.86], [-12.88, 1.82, 27.83], [-10.7, 4.02, 27.68], [-10.98, 4.32, 24.81], [-13.12, 2.14, 24.92], [-0.01, 2.19, 21.94], [-11.01, 4.46, 21.83], [-6.15, 7.8, 30.42], [-8.34, 5.66, 30.86], [-8.5, 6.18, 27.83], [-6.32, 8.38, 27.68], [-6.57, 8.71, 24.9], [-8.79, 6.52, 24.69], [-8.53, 6.55, 20.85], [-6.57, 8.59, 22.08], [-1.77, 7.8, 30.42], [-3.97, 5.66, 30.86], [-4.13, 6.18, 27.83], [-1.95, 8.38, 27.68], [-2.16, 8.71, 24.83], [-4.33, 6.52, 24.68], [-4.61, 6.54, 20.85], [-2.13, 8.64, 21.84], [-10.52, 7.8, 30.42], [-12.71, 5.66, 30.86], [-12.88, 6.18, 27.83], [-10.7, 8.38, 27.68], [-10.96, 8.71, 24.82], [-13.11, 6.51, 24.68], [-0.02, 6.55, 21.09], [-11.01, 8.63, 21.84]], "relaxed_positions_A": [[-8.2, 2.19, 7.54], [-9.84, 4.37, 7.91], [-9.84, 8.72, 7.91], [-8.2, 6.54, 8.73], [-9.84, 2.18, 9.24], [-8.2, 3.73, 10.18], [-8.2, 0.63, 10.18], [-9.84, 5.58, 10.16], [-9.84, 7.5, 10.16], [-9.84, 2.18, 11.13], [-8.2, 6.54, 11.75], [-9.84, 8.72, 12.35], [-9.84, 4.36, 12.36], [-8.2, 2.18, 12.99], [-9.84, 6.54, 13.59], [-8.2, 8.09, 14.53], [-8.2, 5.0, 14.53], [-9.84, 1.23, 14.53], [-9.84, 3.13, 14.53], [-9.84, 6.54, 15.48], [-8.2, 2.18, 16.09], [-9.86, 4.36, 16.71], [-9.85, 0.0, 16.71], [-8.18, 6.54, 17.32], [-9.85, 2.18, 17.85], [-8.18, 3.74, 18.87], [-8.18, 0.62, 18.87], [-9.78, 5.62, 18.75], [-9.78, 7.47, 18.76], [-9.78, 2.18, 19.54], [-4.92, 2.19, 7.54], [-6.56, 4.37, 7.91], [-6.56, 8.72, 7.91], [-4.92, 6.54, 8.73], [-6.56, 2.18, 9.24], [-4.92, 3.73, 10.18], [-4.92, 0.63, 10.18], [-6.56, 5.58, 10.16], [-6.56, 7.5, 10.16], [-6.56, 2.18, 11.13], [-4.92, 6.54, 11.75], [-6.56, 8.72, 12.35], [-6.56, 4.36, 12.36], [-4.92, 2.18, 12.99], [-6.56, 6.54, 13.59], [-4.92, 8.09, 14.53], [-4.92, 5.0, 14.53], [-6.56, 1.23, 14.53], [-6.56, 3.13, 14.53], [-6.56, 6.54, 15.47], [-4.92, 2.18, 16.08], [-6.56, 4.36, 16.7], [-6.56, 0.01, 16.7], [-4.94, 6.54, 17.32], [-6.56, 2.18, 17.92], [-4.94, 3.74, 18.86], [-4.94, 0.62, 18.86], [-6.56, 5.65, 18.87], [-6.56, 7.43, 18.87], [-6.56, 2.18, 19.71], [-1.64, 2.19, 7.54], [-3.28, 4.37, 7.91], [-3.28, 8.72, 7.91], [-1.64, 6.54, 8.73], [-3.28, 2.18, 9.24], [-1.64, 3.73, 10.18], [-1.64, 0.63, 10.18], [-3.28, 5.58, 10.16], [-3.28, 7.5, 10.16], [-3.28, 2.18, 11.13], [-1.64, 6.54, 11.75], [-3.28, 8.72, 12.35], [-3.28, 4.36, 12.36], [-1.64, 2.18, 12.99], [-3.28, 6.54, 13.59], [-1.64, 8.08, 14.55], [-1.64, 5.0, 14.55], [-3.28, 1.23, 14.53], [-3.28, 3.13, 14.53], [-3.28, 6.54, 15.48], [-1.63, 2.18, 16.1], [-3.27, 4.36, 16.71], [-3.27, 0.0, 16.71], [-1.64, 6.54, 17.44], [-3.27, 2.18, 17.85], [-1.68, 3.72, 19.04], [-1.67, 0.64, 19.04], [-3.34, 5.62, 18.75], [-3.34, 7.47, 18.75], [-3.34, 2.18, 19.55], [-11.48, 2.19, 7.54], [-0.0, 4.37, 7.91], [-0.0, 8.72, 7.91], [-11.48, 6.54, 8.73], [-0.0, 2.18, 9.24], [-11.48, 3.73, 10.18], [-11.48, 0.63, 10.18], [-0.0, 5.58, 10.16], [-0.0, 7.5, 10.16], [-0.0, 2.18, 11.13], [-11.48, 6.54, 11.75], [-13.12, 8.72, 12.35], [-0.0, 4.36, 12.36], [-11.48, 2.18, 12.99], [0.0, 6.54, 13.59], [-11.49, 8.08, 14.55], [-11.49, 5.0, 14.55], [-13.12, 1.23, 14.54], [-13.12, 3.13, 14.54], [-13.12, 6.54, 15.51], [-11.49, 2.18, 16.1], [-13.12, 4.35, 16.75], [-13.12, 0.01, 16.75], [-11.48, 6.54, 17.44], [-13.12, 2.18, 17.87], [-11.45, 3.72, 19.04], [-11.45, 0.64, 19.04], [-0.0, 5.56, 18.8], [-13.12, 7.53, 18.8], [-13.12, 2.18, 19.56], [-6.23, 3.47, 30.48], [-8.42, 1.33, 30.92], [-8.58, 1.85, 27.89], [-6.4, 4.05, 27.74], [-6.57, 4.3, 24.93], [-8.78, 2.18, 24.86], [-8.61, 2.18, 21.77], [-6.58, 4.5, 22.13], [-1.85, 3.47, 30.48], [-4.05, 1.33, 30.92], [-4.21, 1.85, 27.89], [-2.03, 4.05, 27.74], [-2.1, 4.22, 24.84], [-4.36, 2.17, 24.86], [-4.54, 2.19, 21.76], [-2.14, 4.47, 21.88], [-10.6, 3.47, 30.48], [-12.79, 1.33, 30.92], [-12.96, 1.85, 27.89], [-10.77, 4.05, 27.74], [-11.02, 4.23, 24.85], [-13.11, 2.09, 24.95], [-0.01, 2.22, 21.98], [-11.0, 4.47, 21.88], [-6.23, 7.83, 30.48], [-8.42, 5.69, 30.92], [-8.58, 6.22, 27.89], [-6.4, 8.41, 27.74], [-6.58, 8.78, 24.94], [-8.79, 6.51, 24.78], [-8.51, 6.54, 20.82], [-6.57, 8.6, 22.13], [-1.85, 7.83, 30.48], [-4.05, 5.69, 30.92], [-4.21, 6.22, 27.89], [-2.03, 8.41, 27.74], [-2.17, 8.78, 24.86], [-4.32, 6.51, 24.79], [-4.62, 6.54, 20.82], [-2.11, 8.65, 21.9], [-10.6, 7.83, 30.48], [-12.79, 5.69, 30.92], [-12.96, 6.22, 27.89], [-10.77, 8.41, 27.74], [-10.93, 8.77, 24.86], [-13.12, 6.53, 24.73], [-0.0, 6.54, 21.12], [-11.02, 8.65, 21.89]], "largest_force_eV_per_A": 0.06}, "run_times": ["structure search with the learned potential PET-MAD and D3 (168 atoms): 467 s on 16 vCPUs (AMD EPYC).", "r²SCAN+rVV10 relaxation of a slab in our DFT code, 7 runs (48 to 168 atoms): 65 to 1,506 s each on 16 vCPUs (AMD EPYC, Intel Xeon).", "r²SCAN+rVV10 single point of a slab in our DFT code, 3 runs (168 atoms): 316 to 402 s each on 60 vCPUs (Intel Xeon).", "r²SCAN+rVV10 single point of a slab in our DFT code, 4 runs (48 to 120 atoms): 108 to 246 s each on 16 vCPUs (Intel Xeon)."]}